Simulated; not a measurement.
{"formula": "Co6O5F7", "space_group": "P1", "property": "refractive index and optical absorption", "method": {"name": "r²SCAN+U by independent particles, moved to HSE06's gap, without excitons, local fields, phonons or spin–orbit coupling", "program": "dft", "known_error": "We have no test on magnets, and in our tests on 54 other crystals with direct gaps over 1.2 eV, it missed the refractive index measured below the gap by 3% on average."}, "notes": ["The onsets share the error of HSE06's gap. In our tests on 44 magnetic insulators of 3d metals, HSE06 missed the measured gap, mostly an edge of absorption, by 0.7 eV on average, and was usually too wide.", "Coordinates of k are in the reciprocal axes of the conventional cell.", "The remaining notes are on the crystal's structure and ground state.", "In our tests on five chlorides and bromides, the gap in r²SCAN with a U was up to 1.5 eV too narrow. We have tested no fluoride, whose gap may be several eV too narrow.", "r²SCAN+U can choose the wrong magnetic order, or give one to a crystal that really has none."], "caution": "Some of these results are doubtful; see the notes after them.", "values": {"refractive_index_at_long_wavelengths": 2.4, "electronic_permittivity": 5.77, "refractive_index_at_589_nm": 3.08, "refractive_index_at_589_nm_by_polarisation": {"nearly perpendicular to the ac plane": 2.66, "at 10° from c": 3.32, "at 25° from a": 3.31}, "birefringence_at_long_wavelengths": 0.571, "birefringence_at_589_nm": 0.667, "abbe_number": null, "onset_of_direct_absorption_at_1_per_μm_eV": 1.93, "onset_above_band_gap_eV": 0.22, "onset_of_direct_absorption_at_10_per_μm_eV": 1.99, "direct_absorption_at_589_nm_per_μm": 23, "efficiency_of_an_ideal_solar_cell_0.5_μm_thick_by_direct_absorption_percent": 20.8}, "structure": {"cell": {"a": 5.461, "b": 5.549, "c": 6.921, "alpha": 74.85, "beta": 73.85, "gamma": 71.9}, "sites": [["Co", "1a", 0, 0, 0], ["Co", "1a", 0.0194, -0.0139, 0.5099], ["Co", "1a", 0.3452, 0.3079, 0.6684], ["Co", "1a", 0.3737, 0.3004, 0.1727], ["Co", "1a", 0.6938, 0.6782, 0.3418], ["Co", "1a", 0.6977, 0.5971, 0.8181], ["O", "1a", 0.2639, 0.2135, 0.4644], ["O", "1a", 0.4526, 0.3922, 0.8747], ["O", "1a", 0.6628, 0.0164, 0.1656], ["O", "1a", 0.7939, 0.7439, 0.5377], ["O", "1a", 0.9989, 0.325, 0.8286], ["F", "1a", 0.0698, 0.607, 0.1677], ["F", "1a", 0.1309, 0.0667, 0.1991], ["F", "1a", 0.3279, 0.6797, 0.4973], ["F", "1a", 0.3933, 0.9169, 0.8424], ["F", "1a", 0.6088, 0.5471, 0.1368], ["F", "1a", 0.7053, 0.2911, 0.5046], ["F", "1a", 0.9262, 0.8489, 0.8141]], "relaxed_in": "r²SCAN+U (U = 2.3 eV on Co)", "starting_structure": "a calculated one from the Materials Project"}, "ground_state": {"method": "r²SCAN+U", "program": "dft", "energy_above_hull_meV_per_atom": 134, "magnetic_order": "ferrimagnetic", "kind_of_order_is_decided_in_this_method": false}, "notes_on_the_results": {"notes": ["Every transition is moved up by 1.11 eV, which makes the least direct gap 1.93 eV, as in HSE06. The band gap in HSE06 is 1.72 eV, and without a phonon or the flip of a spin nothing is absorbed between the two.", "The transition across r²SCAN+U's least direct gap, at the zone-boundary point k = (0.5, 0.5, 0.5), is weak: its Kane energy 2|p|²/m is 0.33 eV, as a mean over polarisations. No transition at that point up to 3.0 eV higher has a mean Kane energy of 1 eV. But absorption is strong just above that gap, so the transition across the least direct gap doesn't describe the edge.", "The polarisations' onsets lie close together: their spread, from where one reaches 1 per μm to where all do, is 0.06 eV.", "Up to 9 eV, the mean ε₂, smoothed by 0.1 eV, has peaks of 6.1 at 2.2 eV, 5.7 at 2.8 eV and 4.2 at 4.1 eV.", "Light of 589 nm lies above the direct gap, so the index there is the real part of a complex one, which we haven't tested and which can change fast with the wavelength. The mean index doesn't rise from 656 nm to 486, where it is 3.17 and 2.68, so it has no Abbe number.", "Sunlight (AM1.5G) offers 22.0 mA/cm² above the band gap of 1.72 eV, of which a film 500 nm thick on a mirror, with no reflection at its front, absorbs 16.0 by direct transitions. With only the radiative loss of a perfect absorber with that gap, a film's efficiency would be 20.8%. That is as uncertain as the absorption near the edge.", "The shift exceeds the gap that it corrects, so the strength of the absorption near the edge is uncertain. Where that absorption is strong, the index is uncertain too, even at long wavelengths. In a magnet one shift for all transitions is crude, and those within an ion's own shell, which colour many such crystals, are missing.", "The remaining notes are on the crystal's structure and ground state.", "Another structure of this formula, one from the Materials Project in space group P1 too but with its atoms arranged differently, lies 19 meV per atom below the crystal."]}, "run_times": {"this_property": ["HSE06 single point with band energies (18 atoms, 48 k-points, bands at 7 k-points, spin-polarised): 2.2 min on 16 vCPUs (AMD EPYC).", "r²SCAN+U single point with independent-particle optics (18 atoms, 224 k-points, 112-point k-mesh for the optics, 167 bands, k·p interpolation between the k-points, spin-polarised): 2.6 min on 16 vCPUs (AMD EPYC).", "r²SCAN+U single point with independent-particle optics (18 atoms, 224 k-points, 1 k-point for the optics, 53 empty bands, spin-polarised): 5.5 min on 16 vCPUs (AMD EPYC).", "Together these used 2.8 vCPU-hours."]}}